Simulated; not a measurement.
{"formula": "NaBaSc(BO3)2", "space_group": "R-3", "property": "relaxed structure and formation energy", "method": {"name": "r²SCAN", "program": "dft", "known_error": "On oxides and halides in our tests, it missed measured formation enthalpies by 0.07 eV per atom and volumes by 1% on average. Its competing phases and elements may have used any of our builds. Put on one zero, their energies agreed within 0.13 meV per atom in nine of ten, but about one magnetic run in fifty ended in another state."}, "notes": ["A learned potential took the relaxation's first steps, and DFT finished it. No distortion of lower symmetry was looked for, except any that an order of spins or orbitals brings, so the crystal may be unstable against one.", "The hull is built from a list of measured and predicted phases of these elements, in the same method. Most of those were relaxed by a learned potential and then loosely by DFT, which in a few left the potential's cell as it was.", "In our tests the cohesive energies of 22 transition metals missed by 0.4 eV per atom on average, and a compound carries its elements' errors in proportion.", "A label such as Sc1 counts that element's sites, in the structure's order.", "Our list of phases has no other structure of this formula, so none was compared.", "The relaxed crystal is itself among the listed phases, one from the Materials Project.", "The gap in r²SCAN is typically 20 to 30% too narrow, by our tests."], "values": {"formation_energy_eV_per_atom": -3.016, "energy_above_hull_meV_per_atom": 0, "cohesive_energy_eV_per_atom": 6.34, "band_gap_eV": 4.63, "gap_is_direct": true, "least_direct_gap_eV": 4.63, "density_g_per_cm3": 3.9, "volume_Å3_per_atom": 12.49, "magnetic_order": "none", "dimensions_of_bonding": 3, "is_polar": false, "nearest_neighbours_Å": {"B–O": 1.37, "Sc–O": 2.09, "Na–O": 2.39, "Ba–O": 2.78}, "neighbours": {"Na": "9 O (3 at 2.39, 3 at 2.88 and 3 at 3.10 Å) [3 more O at 3.43 Å]", "Ba": "9 O (3 at 2.78, 3 at 2.79 and 3 at 2.85 Å)", "Sc1": "6 O at 2.09 Å [ScO₆ octahedron, angles 87 to 93°]", "Sc2": "6 O at 2.11 Å [ScO₆ octahedron]", "B1 and B2": "3 O at 1.37 to 1.38 Å", "O1": "1 B at 1.37 Å, 1 Sc at 2.09 Å (B–O–Sc 142°) and 2 Ba at 2.78 and 2.79 Å", "O2": "1 B at 1.38 Å, 1 Sc at 2.11 Å (B–O–Sc 140°), 3 Na (1 at 2.39, 1 at 2.88 and 1 at 3.10 Å) and 1 Ba at 2.85 Å"}, "shortest_distances_of_other_pairs_Å": {"Na–B": 2.79, "Ba–B": 3.17, "Na–Sc": 3.38, "Ba–Sc": 3.57, "Na–Ba": 3.67}, "lowest_mixture_of_other_formulas": [{"formula": "Ba3Sc(BO3)3", "space_group": "P6_3cm", "share_of_atoms": 0.485, "formation_energy_eV_per_atom": -3.155, "structure_is_from": "the Materials Project"}, {"formula": "Na3Sc(BO3)2", "space_group": "P2_1/c", "share_of_atoms": 0.273, "formation_energy_eV_per_atom": -2.675, "structure_is_from": "the Materials Project"}, {"formula": "NaScB2O5", "space_group": "P2_1/c", "share_of_atoms": 0.204, "formation_energy_eV_per_atom": -2.917, "structure_is_from": "the Materials Project"}, {"formula": "Sc2O3", "space_group": "Ia-3", "share_of_atoms": 0.038, "formation_energy_eV_per_atom": -3.857, "structure_is_from": "the Materials Project"}], "energy_above_that_mixture_meV_per_atom": -13}, "structure": {"cell": {"a": 5.242, "c": 34.639}, "sites": [["Na", "6c", 0, 0, 0.1235], ["Ba", "6c", 0, 0, 0.3969], ["Sc", "3a", 0, 0, 0], ["Sc", "3b", 0, 0, 0.5], ["B", "6c", 0, 0, 0.204], ["B", "6c", 0, 0, 0.2972], ["O", "18f", 0.0311, 0.5152, 0.37], ["O", "18f", 0.0336, 0.4703, 0.8702]], "relaxed_in": "r²SCAN", "before_relaxation": {"source": "a calculated one from the Materials Project", "space_group": "R-3", "cell": {"a": 5.293, "c": 34.889}, "sites": [["Na", "6c", 0, 0, 0.1207], ["Ba", "6c", 0, 0, 0.3968], ["Sc", "3a", 0, 0, 0], ["Sc", "3b", 0, 0, 0.5], ["B", "6c", 0, 0, 0.2042], ["B", "6c", 0, 0, 0.297], ["O", "18f", 0.0319, 0.5157, 0.3701], ["O", "18f", 0.0329, 0.4801, 0.8707]]}}, "notes_on_the_results": {"notes": ["Through its 9 O, Na shares faces with 3 Na, 3 Sc and 1 B, edges with 3 Ba and 3 B, and corners with 6 Na and 3 Ba. Through its 9 O, Ba shares a face with 1 Sc, edges with 3 Na, 3 Sc and 3 B, and corners with 3 Na, 6 Ba and 3 B. Through its 6 O, Sc1 shares edges with 6 Ba, and corners with 6 B. Through its 6 O, Sc2 shares faces with 6 Na and 2 Ba, and corners with 6 B. Through its 3 O, B1 shares a face with 1 Na, edges with 3 Na, and corners with 3 Ba and 3 Sc. Through its 3 O, B2 shares edges with 3 Ba, and corners with 3 Sc.", "The formation energy is relative to bcc Na, bcc Ba, hcp Sc (ferromagnetic in r²SCAN, unlike the real metal; the moments lower that metal by about 40 meV per Sc atom), α-rhombohedral B and O₂ molecules.", "No moments survive from a start with parallel spins.", "The band gap is direct, at Γ."]}, "run_times": {"relaxation_and_ground_state": ["The learned potential PET-MAD, first guess at the structure, which DFT may not use (22 atoms): 17 s on 4 vCPUs (AMD EPYC).", "r²SCAN single point (22 atoms, 49 k-points, spin-polarised): 27 s on 4 vCPUs (Intel Xeon).", "r²SCAN single point (22 atoms, 196 k-points): 6 s on 16 vCPUs (AMD EPYC).", "r²SCAN relaxation (22 atoms, 49 k-points, 6 steps): 5 s on 16 vCPUs (AMD EPYC).", "r²SCAN single point with band energies (22 atoms, 49 k-points, bands at 62 k-points): 9 s on 16 vCPUs (AMD EPYC).", "r²SCAN single point with band energies (22 atoms, 49 k-points, bands at 6 k-points): 12 s on 4 vCPUs (Intel Xeon).", "Together these used 9.1 vCPU-minutes."]}}